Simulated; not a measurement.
{"formula": "Ba4As", "space_group": "Cm", "property": "plasma frequency and Fermi velocity", "method": {"name": "r²SCAN+rVV10", "program": "The DFT code and BoltzTraP2 26.3.1", "known_error": "In our tests on 28 metals, its plasma frequencies missed the measured ones by 13% in the median and were mostly too high, most of all in the magnets Fe and FeSn, at 1.7 and 2.6 times the measured."}, "notes": ["BoltzTraP2 interpolated the bands from 614 irreducible k-points. The sums over the Fermi surface are at 300 K, without spin–orbit coupling. The plasma frequency is Drude's, unscreened. All electrons are taken to have one mean free path λ, which isn't calculated. Correlations that make electrons heavier are left out.", "These are the figures of the magnetic order that is given, and can change much with that order.", "The remaining notes are on the crystal's structure and ground state.", "The crystal's structure is within 0.1 Å of space group C2/m."], "caution": "The crystal's structure or ground state is in some doubt; see the notes after the results.", "structure": {"cell": {"a": 15.514, "b": 4.198, "c": 9.669, "beta": 127.54}, "sites": [["Ba", "2a", 0, 0, 0], ["Ba", "2a", 0.0562, 0, 0.5895], ["Ba", "2a", 0.2408, 0, 0.4749], ["Ba", "2a", 0.8154, 0, 0.1119], ["As", "2a", 0.5282, 0, 0.2951]], "relaxed_in": "r²SCAN+rVV10", "starting_structure": "a calculated one from the Alexandria database"}, "values": {"plasma_frequency_eV": 1.03, "rms_fermi_velocity_1e5_m_per_s": 2.34, "resistivity_times_mean_free_path_1e-16_ohm_m2": 117, "lowest_plasma_frequency_eV": 0.94, "highest_plasma_frequency_eV": 1.13, "resistivity_times_mean_free_path_along_best_axis_1e-16_ohm_m2": 98.3, "resistivity_times_mean_free_path_along_worst_axis_1e-16_ohm_m2": 142, "spin_polarisation_of_current_percent": 1}, "ground_state": {"method": "r²SCAN+rVV10", "program": "dft", "energy_above_hull_meV_per_atom": 50, "magnetic_order": "ferromagnetic", "kind_of_order_is_decided_in_this_method": false}, "notes_on_the_results": {"notes": ["The plasma frequency is 1.13 eV at 6° from the normal to the ab plane, 1.01 along b and 0.94 at 6° from a, with a root mean square of 1.03.", "The resistivity times λ is 98.3 × 10⁻¹⁶ Ω m² at 5° from the normal to the ab plane, 117 along b and 142 at 5° from a, with a harmonic mean of 117.", "The mean plasma frequency is 0.73 eV for the majority spin and 0.73 eV for the minority spin, which add in squares. In these sums the two spins have 0.23 and 0.14 states per eV and atom, with root-mean-square velocities of 2.09 and 2.72 × 10⁵ m/s. With one relaxation time, the current's spin polarisation is 1%, in favour of the majority spin.", "The remaining notes are on the crystal's structure and ground state.", "The crystal's relaxation moved far from the starting structure.", "The crystal's relaxation began in space group I4/m with 5 atoms in the primitive cell, and didn't keep that symmetry.", "DFT often gives a metal weak moments that the real one lacks, so this one's may not be real."]}, "run_times": {"this_property": ["r²SCAN+rVV10 single point with band energies, 5 runs (5 atoms, 375 k-points, spin-polarised): from 34 s (bands at 85 k-points) to 86 s (bands at 614 k-points) on 16 vCPUs, summing to 4.5 min.", "BoltzTraP2, band interpolation and Boltzmann transport, 3 runs (5 atoms, 7 bands): from 3 s (85 irreducible k-points) to 4 s (614 irreducible k-points) on 4 vCPUs (AMD EPYC), summing to 10 s.", "Together these used 73 vCPU-minutes."]}}